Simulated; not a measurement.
{"formula": "K2In2RuO6", "space_group": "C2/m", "property": "Mössbauer parameters", "of": {"nucleus": "99Ru"}, "method": {"name": "r²SCAN", "program": "dft", "known_error": "In our tests its isomer shifts missed 11 measured ones by 0.06 mm/s on average, of a range of 1.9."}, "notes": ["The parameters are for atoms at rest. Velocities are for the γ ray of 89.4 keV. The coupling is eQVzz, for the excited level's tabulated quadrupole moment Q of +231 mb (Stone, IAEA, INDC(NDS)-0833, 2021).", "The hyperfine field rests on the calculated magnetic order, leaves out its orbital and dipolar parts, which can be as large, and isn't given as a value. In our tests on two oxides, with parallel spins, it was 0.9 and 2.9 times the measured one.", "The isomer shift is against Ru metal, from the density at the nucleus by a straight line that is fitted to the measured shifts of 11 sites. Four of those are complex ions, which we calculated in salts of our own choice. We haven't compared this nucleus's calculated couplings with measured ones.", "Spin–orbit coupling is left out, which can move the gradients at and beside In. In our tests it moved some heavy elements' by next to nothing, and Bi's in Bi₂Se₃ by over half.", "The gradients are those of the magnetic state, whose order, uneven filling of the orbitals or slight distortion can give a site a gradient or an asymmetry that the structure's symmetry forbids.", "The gradient at Ru depends on how its open d shell is filled, which spin–orbit coupling, left out here, can change. In our tests on four salts of Fe with nearly degenerate d orbitals, the splittings were mostly 1.6 to 3 times too large.", "The remaining notes are on the crystal's structure and ground state.", "r²SCAN can choose the wrong magnetic order, or give one to a crystal that really has none."], "caution": "The crystal's structure or ground state is in some doubt; see the notes after the results.", "structure": {"cell": {"a": 5.615, "b": 9.552, "c": 6.437, "beta": 106.62}, "sites": [["K", "4g", 0, 0.1677, 0], ["In", "4h", 0, 0.3356, 0.5], ["Ru", "2c", 0, 0, 0.5], ["O", "4i", 0.2516, 0, 0.326], ["O", "8j", 0.2113, 0.1556, 0.6725]], "relaxed_in": "r²SCAN", "starting_structure": "a calculated one from the Alexandria database"}, "values": {"sites": {"Ru": {"isomer_shift_mm_per_s": -0.25, "quadrupole_coupling_mm_per_s": 1.2, "Vzz_1e21_V_per_m2": 15.4, "asymmetry": 0.19, "Vzz_axis": "at 12° to its shortest bond (to O)", "contact_hyperfine_field_T": null}}}, "ground_state": {"method": "r²SCAN", "program": "dft", "energy_above_hull_meV_per_atom": 32, "magnetic_order": "ferromagnetic", "kind_of_order_is_decided_in_this_method": false}, "notes_on_the_results": {"notes": ["At Ru the calculation gives a contact hyperfine field of −34.0 T, counted as positive along the crystal's net spin moment.", "By Löwdin's projections, Ru's d orbitals hold 6.18 electrons, and dxy + dx²−y² − (dxz + dyz)/2 − dz² is +0.52, with z along the axis of Vzz. These counts move charge from anions to cations, so they compare only between sites with like neighbours, and to about 0.03 electron. A positive imbalance makes Vzz more positive, but uneven p orbitals, which aren't counted, often outweigh it.", "The remaining notes are on the crystal's structure and ground state.", "The magnetic order is undecided, since an order that lay near or below parallel spins in rougher runs has no final run on this structure.", "The gap depends on the magnetic order: on the k-points of the final runs in r²SCAN, an order with opposed spins at +10.2 meV per Ru has a gap about 0.4 eV wider than the given order's.", "A distortion to a lower symmetry strains the crystal by up to 0.9% and shifts atoms by up to 0.02 Å, which is averaged out in the structure that is given.", "Without a U, the gap in r²SCAN of a compound with moments on an open d shell can be several times too narrow.", "The ground state leaves out spin–orbit coupling, which is strong on Ru, and can change or remove the moments, and with them the order and any gap."]}, "run_times": {"this_property": ["r²SCAN single point with electric field gradients (22 atoms, 120 k-points, spin-polarised): 82 s on 16 vCPUs (Intel Xeon).", "r²SCAN single point (22 atoms, 120 k-points, spin-polarised): 80 s on 16 vCPUs (Intel Xeon).", "Together these used 43 vCPU-minutes."]}}